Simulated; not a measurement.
{"series": "On LaF₃(0001), one La atom takes 1 of an anionic ligand in exchange for the surface's halide", "what_changes": "the ligand", "about": "These values are gathered from the members' own records, and the series may have further members that aren't given here. A pair of members is compared in the methods that have both. The methods disagree on it if two put it in opposite orders, each by more than any stated margin, and it's otherwise too close to tell if one is within that margin. Signs are counted likewise. A percentage is null where the mean size is within the margin. Agreement between methods doesn't show that they're right.", "quantities": [{"quantity": "the energy to take up the last ligand from its acid, in eV", "methods_and_checks": ["A model of a step in thermal atomic layer etching. Materials and reagents are varied systematically, so this pair needn't be a known or workable etch. Each value is the energy of its equation's right side less the left, so a large positive one is a very unfavourable step. What isn't in square brackets is a gas. Each gas is the one written molecule, though some would condense or form dimers, as those of Al and Ga do strongly. Plane-wave PAW DFT, with no zero-point terms. Learned potentials proposed the structures, r²SCAN+rVV10 converged them, and any other method is a single point on those. RPBE has no dispersion term, so can put a state that dispersion binds, as it does a large adsorbed molecule, far too high. This sort missed our check against the temperatures at which chlorosilanes and TiCl₄ begin to etch fluoride powders, which tests only an order. Over 17 cases, the energy of an atom's whole removal from one flat face in r²SCAN+rVV10 put 28 of 38 like pairs (74%) in the measured order, where the mark was 75% and chance gives 50%. Those cases rest on seven slabs, and no other ligand or sort of surface was tested. With two or more ligands on the atom, one search alone can miss a far lower form. "], "members": [{"member": "Br", "note": "[surface] + HBr → [La with 1 Br] + HF.", "r²SCAN+rVV10": -0.23, "HSE06-D3(BJ)": -0.42, "rev-vdW-DF2": -0.14, "RPBE": 0.05, "ωB97M-V": -0.29}, {"member": "CF₃COO", "note": "[surface] + CF₃COOH → [La with 1 CF₃COO] + HF.", "r²SCAN+rVV10": -0.27, "HSE06-D3(BJ)": -0.24, "rev-vdW-DF2": -0.14, "RPBE": 0.48, "ωB97M-V": -0.33}, {"member": "CH₃", "note": "[surface] + CH₄ → [La with 1 CH₃] + HF.", "r²SCAN+rVV10": 3.04, "HSE06-D3(BJ)": 2.88, "rev-vdW-DF2": 2.96, "RPBE": 3.09, "ωB97M-V": 2.99}, {"member": "CH₃COO", "note": "[surface] + CH₃COOH → [La with 1 CH₃COO] + HF.", "r²SCAN+rVV10": -0.04, "HSE06-D3(BJ)": -0.13, "rev-vdW-DF2": 0.0, "RPBE": 0.42, "ωB97M-V": -0.12}, {"member": "Cl", "note": "[surface] + HCl → [La with 1 Cl] + HF.", "r²SCAN+rVV10": -0.15, "HSE06-D3(BJ)": -0.3, "rev-vdW-DF2": -0.1, "RPBE": 0.07, "ωB97M-V": -0.22}, {"member": "C₂H₅", "note": "[surface] + C₂H₆ → [La with 1 C₂H₅] + HF.", "r²SCAN+rVV10": 3.0, "HSE06-D3(BJ)": 2.85, "rev-vdW-DF2": 2.94, "RPBE": 3.29, "ωB97M-V": 2.97}, {"member": "H", "note": "[surface] + H₂ → [La with 1 H] + HF. With 1 H, 1 H lies under the surface, and no way there was calculated. So that state's energy isn't that of binding on top.", "r²SCAN+rVV10": 2.3, "HSE06-D3(BJ)": 2.0, "rev-vdW-DF2": 2.15, "RPBE": 1.81, "ωB97M-V": 2.25}, {"member": "HCOO", "note": "[surface] + HCOOH → [La with 1 HCOO] + HF.", "r²SCAN+rVV10": 0.0, "HSE06-D3(BJ)": -0.05, "rev-vdW-DF2": 0.05, "RPBE": 0.41, "ωB97M-V": -0.06}, {"member": "I", "note": "[surface] + HI → [La with 1 I] + HF.", "r²SCAN+rVV10": -0.15, "HSE06-D3(BJ)": -0.43, "rev-vdW-DF2": -0.05, "RPBE": 0.18, "ωB97M-V": -0.23}, {"member": "Me₂amd", "note": "[surface] + H(Me₂amd) → [La with 1 Me₂amd] + HF. Me₂amd is N,N'-dimethylacetamidinate.", "r²SCAN+rVV10": 0.91, "HSE06-D3(BJ)": 0.72, "rev-vdW-DF2": 0.93, "RPBE": 1.75, "ωB97M-V": 0.85}, {"member": "NH₂", "note": "[surface] + NH₃ → [La with 1 NH₂] + HF.", "r²SCAN+rVV10": 1.53, "HSE06-D3(BJ)": 1.42, "rev-vdW-DF2": 1.48, "RPBE": 1.62, "ωB97M-V": 1.51}, {"member": "NMe₂", "note": "[surface] + HNMe₂ → [La with 1 NMe₂] + HF. NMe₂ is dimethylamide.", "r²SCAN+rVV10": 1.81, "HSE06-D3(BJ)": 1.67, "rev-vdW-DF2": 1.74, "RPBE": 2.24, "ωB97M-V": 1.75}, {"member": "OCH₃", "note": "[surface] + CH₃OH → [La with 1 OCH₃] + HF.", "r²SCAN+rVV10": 0.56, "HSE06-D3(BJ)": 0.49, "rev-vdW-DF2": 0.5, "RPBE": 0.79, "ωB97M-V": 0.52}, {"member": "OH", "note": "[surface] + H₂O → [La with 1 OH] + HF.", "r²SCAN+rVV10": 0.63, "HSE06-D3(BJ)": 0.58, "rev-vdW-DF2": 0.58, "RPBE": 0.68, "ωB97M-V": 0.56}, {"member": "OiPr", "note": "[surface] + iPrOH → [La with 1 OiPr] + HF. OiPr is isopropoxide.", "r²SCAN+rVV10": 0.37, "HSE06-D3(BJ)": 0.26, "rev-vdW-DF2": 0.36, "RPBE": 1.0, "ωB97M-V": 0.28}, {"member": "SCH₃", "note": "[surface] + CH₃SH → [La with 1 SCH₃] + HF.", "r²SCAN+rVV10": 0.67, "HSE06-D3(BJ)": 0.42, "rev-vdW-DF2": 0.68, "RPBE": 0.99, "ωB97M-V": 0.64}, {"member": "acac", "note": "[surface] + Hacac → [La with 1 acac] + HF. acac is acetylacetonate.", "r²SCAN+rVV10": -0.02, "HSE06-D3(BJ)": -0.16, "rev-vdW-DF2": 0.06, "RPBE": 0.73, "ωB97M-V": -0.13}, {"member": "acnac", "note": "[surface] + Hacnac → [La with 1 acnac] + HF. acnac is 4-iminopent-2-en-2-olate.", "r²SCAN+rVV10": 0.24, "HSE06-D3(BJ)": 0.1, "rev-vdW-DF2": 0.34, "RPBE": 1.1, "ωB97M-V": 0.13}, {"member": "dmae", "note": "[surface] + Hdmae → [La with 1 dmae] + HF. dmae is 2-dimethylaminoethoxide.", "r²SCAN+rVV10": -0.23, "HSE06-D3(BJ)": -0.33, "rev-vdW-DF2": -0.17, "RPBE": 0.79, "ωB97M-V": -0.31}, {"member": "hfac", "note": "[surface] + Hhfac → [La with 1 hfac] + HF. hfac is hexafluoroacetylacetonate.", "r²SCAN+rVV10": -0.35, "HSE06-D3(BJ)": -0.38, "rev-vdW-DF2": -0.19, "RPBE": 0.6, "ωB97M-V": -0.43}, {"member": "tfac", "note": "[surface] + Htfac → [La with 1 tfac] + HF. tfac is trifluoroacetylacetonate.", "r²SCAN+rVV10": -0.22, "HSE06-D3(BJ)": -0.27, "rev-vdW-DF2": -0.06, "RPBE": 0.72, "ωB97M-V": -0.33}], "agreement": {"margin": 0.03, "all methods but RPBE": {"on_each_member's_sign": {"agree": 18, "disagree": 2, "too_close_to_tell": 1}, "on_each_pair's_order": {"agree": 187, "disagree": 13, "too_close_to_tell": 10}}, "all methods": {"on_each_member's_sign": {"agree": 11, "disagree": 10}, "on_each_pair's_order": {"agree": 160, "disagree": 40, "too_close_to_tell": 10}}, "HSE06-D3(BJ) against r²SCAN+rVV10": {"on_each_member's_sign": {"agree": 19, "disagree": 0, "too_close_to_tell": 2}, "on_each_pair's_order": {"agree": 189, "disagree": 10, "too_close_to_tell": 11}, "mean_difference": -0.13, "mean_absolute_difference_as_percent_of_the_mean_size": 16.6, "mean_absolute_difference_in_changes_between_members_as_percent_of_their_mean_size": 8.2}, "rev-vdW-DF2 against r²SCAN+rVV10": {"on_each_member's_sign": {"agree": 18, "disagree": 0, "too_close_to_tell": 3}, "on_each_pair's_order": {"agree": 197, "disagree": 1, "too_close_to_tell": 12}, "mean_difference": 0.0248, "mean_absolute_difference_as_percent_of_the_mean_size": 9.4, "mean_absolute_difference_in_changes_between_members_as_percent_of_their_mean_size": 8.7}, "ωB97M-V against r²SCAN+rVV10": {"on_each_member's_sign": {"agree": 19, "disagree": 0, "too_close_to_tell": 2}, "on_each_pair's_order": {"agree": 201, "disagree": 0, "too_close_to_tell": 9}, "mean_difference": -0.0667, "mean_absolute_difference_as_percent_of_the_mean_size": 8.4, "mean_absolute_difference_in_changes_between_members_as_percent_of_their_mean_size": 2.6}, "RPBE against r²SCAN+rVV10": {"on_each_member's_sign": {"agree": 11, "disagree": 8, "too_close_to_tell": 2}, "on_each_pair's_order": {"agree": 166, "disagree": 33, "too_close_to_tell": 11}, "mean_difference": 0.448, "mean_absolute_difference_as_percent_of_the_mean_size": 62.1, "mean_absolute_difference_in_changes_between_members_as_percent_of_their_mean_size": 37.6}}}, {"quantity": "the energy for the atom to leave with its ligands, in eV", "methods_and_checks": ["A model of a step in thermal atomic layer etching. Materials and reagents are varied systematically, so this pair needn't be a known or workable etch. Each value is the energy of its equation's right side less the left, so a large positive one is a very unfavourable step. What isn't in square brackets is a gas. Each gas is the one written molecule, though some would condense or form dimers, as those of Al and Ga do strongly. Plane-wave PAW DFT, with no zero-point terms. Learned potentials proposed the structures, r²SCAN+rVV10 converged them, and any other method is a single point on those. RPBE has no dispersion term, so can put a state that dispersion binds, as it does a large adsorbed molecule, far too high. This sort missed our check against the temperatures at which chlorosilanes and TiCl₄ begin to etch fluoride powders, which tests only an order. Over 17 cases, the energy of an atom's whole removal from one flat face in r²SCAN+rVV10 put 28 of 38 like pairs (74%) in the measured order, where the mark was 75% and chance gives 50%. Those cases rest on seven slabs, and no other ligand or sort of surface was tested. With two or more ligands on the atom, one search alone can miss a far lower form. "], "members": [{"member": "Br", "note": "[La with 1 Br] → [vacancy] + LaF₂Br.", "r²SCAN+rVV10": 6.45, "HSE06-D3(BJ)": 6.14, "rev-vdW-DF2": 5.48, "RPBE": 2.98, "ωB97M-V": 6.71}, {"member": "CF₃COO", "note": "[La with 1 CF₃COO] → [vacancy] + LaF₂(CF₃COO).", "r²SCAN+rVV10": 6.31, "HSE06-D3(BJ)": 5.82, "rev-vdW-DF2": 5.25, "RPBE": 2.45, "ωB97M-V": 6.51}, {"member": "CH₃", "note": "[La with 1 CH₃] → [vacancy] + LaF₂(CH₃).", "r²SCAN+rVV10": 6.13, "HSE06-D3(BJ)": 5.74, "rev-vdW-DF2": 5.18, "RPBE": 2.75, "ωB97M-V": 6.36}, {"member": "CH₃COO", "note": "[La with 1 CH₃COO] → [vacancy] + LaF₂(CH₃COO).", "r²SCAN+rVV10": 6.14, "HSE06-D3(BJ)": 5.75, "rev-vdW-DF2": 5.16, "RPBE": 2.58, "ωB97M-V": 6.36}, {"member": "Cl", "note": "[La with 1 Cl] → [vacancy] + LaF₂Cl.", "r²SCAN+rVV10": 6.46, "HSE06-D3(BJ)": 6.11, "rev-vdW-DF2": 5.49, "RPBE": 3.03, "ωB97M-V": 6.71}, {"member": "C₂H₅", "note": "[La with 1 C₂H₅] → [vacancy] + LaF₂(C₂H₅).", "r²SCAN+rVV10": 6.08, "HSE06-D3(BJ)": 5.71, "rev-vdW-DF2": 5.12, "RPBE": 2.54, "ωB97M-V": 6.32}, {"member": "H", "note": "[La with 1 H] → [vacancy] + LaHF₂. With 1 H, 1 H lies under the surface, and no way there was calculated. So that state's energy isn't that of binding on top.", "r²SCAN+rVV10": 6.51, "HSE06-D3(BJ)": 6.2, "rev-vdW-DF2": 5.65, "RPBE": 3.64, "ωB97M-V": 6.65}, {"member": "HCOO", "note": "[La with 1 HCOO] → [vacancy] + LaF₂(HCOO).", "r²SCAN+rVV10": 6.12, "HSE06-D3(BJ)": 5.71, "rev-vdW-DF2": 5.14, "RPBE": 2.61, "ωB97M-V": 6.33}, {"member": "I", "note": "[La with 1 I] → [vacancy] + LaF₂I.", "r²SCAN+rVV10": 6.43, "HSE06-D3(BJ)": 6.18, "rev-vdW-DF2": 5.46, "RPBE": 2.92, "ωB97M-V": 6.69}, {"member": "Me₂amd", "note": "[La with 1 Me₂amd] → [vacancy] + LaF₂(Me₂amd).", "r²SCAN+rVV10": 5.79, "HSE06-D3(BJ)": 5.45, "rev-vdW-DF2": 4.79, "RPBE": 1.84, "ωB97M-V": 6.0}, {"member": "NH₂", "note": "[La with 1 NH₂] → [vacancy] + LaF₂(NH₂).", "r²SCAN+rVV10": 6.34, "HSE06-D3(BJ)": 5.94, "rev-vdW-DF2": 5.37, "RPBE": 2.96, "ωB97M-V": 6.52}, {"member": "NMe₂", "note": "[La with 1 NMe₂] → [vacancy] + LaF₂(NMe₂).", "r²SCAN+rVV10": 5.99, "HSE06-D3(BJ)": 5.63, "rev-vdW-DF2": 5.03, "RPBE": 2.33, "ωB97M-V": 6.28}, {"member": "OCH₃", "note": "[La with 1 OCH₃] → [vacancy] + LaF₂(OCH₃).", "r²SCAN+rVV10": 6.39, "HSE06-D3(BJ)": 5.98, "rev-vdW-DF2": 5.42, "RPBE": 2.91, "ωB97M-V": 6.62}, {"member": "OH", "note": "[La with 1 OH] → [vacancy] + LaF₂(OH).", "r²SCAN+rVV10": 6.39, "HSE06-D3(BJ)": 5.97, "rev-vdW-DF2": 5.42, "RPBE": 3.09, "ωB97M-V": 6.62}, {"member": "OiPr", "note": "[La with 1 OiPr] → [vacancy] + LaF₂(OiPr).", "r²SCAN+rVV10": 6.58, "HSE06-D3(BJ)": 6.19, "rev-vdW-DF2": 5.56, "RPBE": 2.71, "ωB97M-V": 6.85}, {"member": "SCH₃", "note": "[La with 1 SCH₃] → [vacancy] + LaF₂(SCH₃).", "r²SCAN+rVV10": 6.58, "HSE06-D3(BJ)": 6.32, "rev-vdW-DF2": 5.62, "RPBE": 3.07, "ωB97M-V": 6.84}, {"member": "acac", "note": "[La with 1 acac] → [vacancy] + LaF₂(acac).", "r²SCAN+rVV10": 5.92, "HSE06-D3(BJ)": 5.54, "rev-vdW-DF2": 4.91, "RPBE": 2.07, "ωB97M-V": 6.09}, {"member": "acnac", "note": "[La with 1 acnac] → [vacancy] + LaF₂(acnac).", "r²SCAN+rVV10": 6.07, "HSE06-D3(BJ)": 5.7, "rev-vdW-DF2": 5.04, "RPBE": 2.12, "ωB97M-V": 6.27}, {"member": "dmae", "note": "[La with 1 dmae] → [vacancy] + LaF₂(dmae).", "r²SCAN+rVV10": 6.53, "HSE06-D3(BJ)": 6.22, "rev-vdW-DF2": 5.52, "RPBE": 2.63, "ωB97M-V": 6.82}, {"member": "hfac", "note": "[La with 1 hfac] → [vacancy] + LaF₂(hfac).", "r²SCAN+rVV10": 6.14, "HSE06-D3(BJ)": 5.68, "rev-vdW-DF2": 5.07, "RPBE": 2.11, "ωB97M-V": 6.32}, {"member": "tfac", "note": "[La with 1 tfac] → [vacancy] + LaF₂(tfac).", "r²SCAN+rVV10": 6.1, "HSE06-D3(BJ)": 5.64, "rev-vdW-DF2": 5.04, "RPBE": 2.09, "ωB97M-V": 6.28}], "agreement": {"margin": 0.03, "all methods but RPBE": {"on_each_member's_sign": {"agree": 21, "disagree": 0}, "on_each_pair's_order": {"agree": 172, "disagree": 6, "too_close_to_tell": 32}}, "all methods": {"on_each_member's_sign": {"agree": 21, "disagree": 0}, "on_each_pair's_order": {"agree": 145, "disagree": 35, "too_close_to_tell": 30}}, "HSE06-D3(BJ) against r²SCAN+rVV10": {"on_each_member's_sign": {"agree": 21, "disagree": 0}, "on_each_pair's_order": {"agree": 181, "disagree": 0, "too_close_to_tell": 29}, "mean_difference": -0.373, "mean_absolute_difference_as_percent_of_the_mean_size": 6.0, "mean_absolute_difference_in_changes_between_members_as_percent_of_their_mean_size": 26.7}, "rev-vdW-DF2 against r²SCAN+rVV10": {"on_each_member's_sign": {"agree": 21, "disagree": 0}, "on_each_pair's_order": {"agree": 183, "disagree": 2, "too_close_to_tell": 25}, "mean_difference": -0.987, "mean_absolute_difference_as_percent_of_the_mean_size": 15.8, "mean_absolute_difference_in_changes_between_members_as_percent_of_their_mean_size": 18.6}, "ωB97M-V against r²SCAN+rVV10": {"on_each_member's_sign": {"agree": 21, "disagree": 0}, "on_each_pair's_order": {"agree": 181, "disagree": 3, "too_close_to_tell": 26}, "mean_difference": 0.224, "mean_absolute_difference_as_percent_of_the_mean_size": 3.6, "mean_absolute_difference_in_changes_between_members_as_percent_of_their_mean_size": 17.8}, "RPBE against r²SCAN+rVV10": {"on_each_member's_sign": {"agree": 21, "disagree": 0}, "on_each_pair's_order": {"agree": 156, "disagree": 29, "too_close_to_tell": 25}, "mean_difference": -3.62, "mean_absolute_difference_as_percent_of_the_mean_size": 57.8, "mean_absolute_difference_in_changes_between_members_as_percent_of_their_mean_size": 122.4}}}, {"quantity": "the energy of the whole removal from this site, in eV", "methods_and_checks": ["A model of a step in thermal atomic layer etching. Materials and reagents are varied systematically, so this pair needn't be a known or workable etch. Each value is the energy of its equation's right side less the left, so a large positive one is a very unfavourable step. What isn't in square brackets is a gas. Each gas is the one written molecule, though some would condense or form dimers, as those of Al and Ga do strongly. Plane-wave PAW DFT, with no zero-point terms. Learned potentials proposed the structures, r²SCAN+rVV10 converged them, and any other method is a single point on those. RPBE has no dispersion term, so can put a state that dispersion binds, as it does a large adsorbed molecule, far too high. This sort missed our check against the temperatures at which chlorosilanes and TiCl₄ begin to etch fluoride powders, which tests only an order. Over 17 cases, the energy of an atom's whole removal from one flat face in r²SCAN+rVV10 put 28 of 38 like pairs (74%) in the measured order, where the mark was 75% and chance gives 50%. Those cases rest on seven slabs, and no other ligand or sort of surface was tested. With two or more ligands on the atom, one search alone can miss a far lower form. "], "members": [{"member": "Br", "note": "[surface] + HBr → [vacancy] + LaF₂Br + HF.", "r²SCAN+rVV10": 6.22, "HSE06-D3(BJ)": 5.72, "rev-vdW-DF2": 5.33, "RPBE": 3.04, "ωB97M-V": 6.41}, {"member": "CF₃COO", "note": "[surface] + CF₃COOH → [vacancy] + LaF₂(CF₃COO) + HF.", "r²SCAN+rVV10": 6.04, "HSE06-D3(BJ)": 5.58, "rev-vdW-DF2": 5.12, "RPBE": 2.94, "ωB97M-V": 6.19}, {"member": "CH₃", "note": "[surface] + CH₄ → [vacancy] + LaF₂(CH₃) + HF.", "r²SCAN+rVV10": 9.17, "HSE06-D3(BJ)": 8.62, "rev-vdW-DF2": 8.14, "RPBE": 5.84, "ωB97M-V": 9.34}, {"member": "CH₃COO", "note": "[surface] + CH₃COOH → [vacancy] + LaF₂(CH₃COO) + HF.", "r²SCAN+rVV10": 6.1, "HSE06-D3(BJ)": 5.63, "rev-vdW-DF2": 5.16, "RPBE": 3.0, "ωB97M-V": 6.24}, {"member": "Cl", "note": "[surface] + HCl → [vacancy] + LaF₂Cl + HF.", "r²SCAN+rVV10": 6.3, "HSE06-D3(BJ)": 5.81, "rev-vdW-DF2": 5.39, "RPBE": 3.1, "ωB97M-V": 6.49}, {"member": "C₂H₅", "note": "[surface] + C₂H₆ → [vacancy] + LaF₂(C₂H₅) + HF.", "r²SCAN+rVV10": 9.09, "HSE06-D3(BJ)": 8.55, "rev-vdW-DF2": 8.07, "RPBE": 5.84, "ωB97M-V": 9.29}, {"member": "H", "note": "[surface] + H₂ → [vacancy] + LaHF₂ + HF.", "r²SCAN+rVV10": 8.81, "HSE06-D3(BJ)": 8.2, "rev-vdW-DF2": 7.81, "RPBE": 5.44, "ωB97M-V": 8.9}, {"member": "HCOO", "note": "[surface] + HCOOH → [vacancy] + LaF₂(HCOO) + HF.", "r²SCAN+rVV10": 6.12, "HSE06-D3(BJ)": 5.66, "rev-vdW-DF2": 5.19, "RPBE": 3.02, "ωB97M-V": 6.27}, {"member": "I", "note": "[surface] + HI → [vacancy] + LaF₂I + HF.", "r²SCAN+rVV10": 6.27, "HSE06-D3(BJ)": 5.75, "rev-vdW-DF2": 5.41, "RPBE": 3.1, "ωB97M-V": 6.47}, {"member": "Me₂amd", "note": "[surface] + H(Me₂amd) → [vacancy] + LaF₂(Me₂amd) + HF.", "r²SCAN+rVV10": 6.7, "HSE06-D3(BJ)": 6.17, "rev-vdW-DF2": 5.73, "RPBE": 3.59, "ωB97M-V": 6.85}, {"member": "NH₂", "note": "[surface] + NH₃ → [vacancy] + LaF₂(NH₂) + HF.", "r²SCAN+rVV10": 7.87, "HSE06-D3(BJ)": 7.36, "rev-vdW-DF2": 6.85, "RPBE": 4.58, "ωB97M-V": 8.03}, {"member": "NMe₂", "note": "[surface] + HNMe₂ → [vacancy] + LaF₂(NMe₂) + HF.", "r²SCAN+rVV10": 7.8, "HSE06-D3(BJ)": 7.3, "rev-vdW-DF2": 6.77, "RPBE": 4.57, "ωB97M-V": 8.03}, {"member": "OCH₃", "note": "[surface] + CH₃OH → [vacancy] + LaF₂(OCH₃) + HF.", "r²SCAN+rVV10": 6.94, "HSE06-D3(BJ)": 6.47, "rev-vdW-DF2": 5.92, "RPBE": 3.7, "ωB97M-V": 7.13}, {"member": "OH", "note": "[surface] + H₂O → [vacancy] + LaF₂(OH) + HF.", "r²SCAN+rVV10": 7.02, "HSE06-D3(BJ)": 6.55, "rev-vdW-DF2": 6.0, "RPBE": 3.77, "ωB97M-V": 7.18}, {"member": "OiPr", "note": "[surface] + iPrOH → [vacancy] + LaF₂(OiPr) + HF.", "r²SCAN+rVV10": 6.94, "HSE06-D3(BJ)": 6.45, "rev-vdW-DF2": 5.92, "RPBE": 3.72, "ωB97M-V": 7.13}, {"member": "SCH₃", "note": "[surface] + CH₃SH → [vacancy] + LaF₂(SCH₃) + HF.", "r²SCAN+rVV10": 7.25, "HSE06-D3(BJ)": 6.74, "rev-vdW-DF2": 6.31, "RPBE": 4.06, "ωB97M-V": 7.48}, {"member": "acac", "note": "[surface] + Hacac → [vacancy] + LaF₂(acac) + HF.", "r²SCAN+rVV10": 5.9, "HSE06-D3(BJ)": 5.38, "rev-vdW-DF2": 4.97, "RPBE": 2.81, "ωB97M-V": 5.96}, {"member": "acnac", "note": "[surface] + Hacnac → [vacancy] + LaF₂(acnac) + HF.", "r²SCAN+rVV10": 6.32, "HSE06-D3(BJ)": 5.79, "rev-vdW-DF2": 5.38, "RPBE": 3.22, "ωB97M-V": 6.41}, {"member": "dmae", "note": "[surface] + Hdmae → [vacancy] + LaF₂(dmae) + HF.", "r²SCAN+rVV10": 6.3, "HSE06-D3(BJ)": 5.9, "rev-vdW-DF2": 5.35, "RPBE": 3.42, "ωB97M-V": 6.51}, {"member": "hfac", "note": "[surface] + Hhfac → [vacancy] + LaF₂(hfac) + HF.", "r²SCAN+rVV10": 5.79, "HSE06-D3(BJ)": 5.3, "rev-vdW-DF2": 4.88, "RPBE": 2.72, "ωB97M-V": 5.89}, {"member": "tfac", "note": "[surface] + Htfac → [vacancy] + LaF₂(tfac) + HF.", "r²SCAN+rVV10": 5.88, "HSE06-D3(BJ)": 5.38, "rev-vdW-DF2": 4.97, "RPBE": 2.81, "ωB97M-V": 5.95}], "agreement": {"margin": 0.03, "all methods but RPBE": {"on_each_member's_sign": {"agree": 21, "disagree": 0}, "on_each_pair's_order": {"agree": 197, "disagree": 3, "too_close_to_tell": 10}}, "all methods": {"on_each_member's_sign": {"agree": 21, "disagree": 0}, "on_each_pair's_order": {"agree": 195, "disagree": 4, "too_close_to_tell": 11}}, "HSE06-D3(BJ) against r²SCAN+rVV10": {"on_each_member's_sign": {"agree": 21, "disagree": 0}, "on_each_pair's_order": {"agree": 201, "disagree": 0, "too_close_to_tell": 9}, "mean_difference": -0.501, "mean_absolute_difference_as_percent_of_the_mean_size": 7.3, "mean_absolute_difference_in_changes_between_members_as_percent_of_their_mean_size": 3.9}, "rev-vdW-DF2 against r²SCAN+rVV10": {"on_each_member's_sign": {"agree": 21, "disagree": 0}, "on_each_pair's_order": {"agree": 200, "disagree": 0, "too_close_to_tell": 10}, "mean_difference": -0.96, "mean_absolute_difference_as_percent_of_the_mean_size": 13.9, "mean_absolute_difference_in_changes_between_members_as_percent_of_their_mean_size": 5.3}, "ωB97M-V against r²SCAN+rVV10": {"on_each_member's_sign": {"agree": 21, "disagree": 0}, "on_each_pair's_order": {"agree": 199, "disagree": 1, "too_close_to_tell": 10}, "mean_difference": 0.158, "mean_absolute_difference_as_percent_of_the_mean_size": 2.3, "mean_absolute_difference_in_changes_between_members_as_percent_of_their_mean_size": 5.0}, "RPBE against r²SCAN+rVV10": {"on_each_member's_sign": {"agree": 21, "disagree": 0}, "on_each_pair's_order": {"agree": 199, "disagree": 0, "too_close_to_tell": 11}, "mean_difference": -3.17, "mean_absolute_difference_as_percent_of_the_mean_size": 45.9, "mean_absolute_difference_in_changes_between_members_as_percent_of_their_mean_size": 10.5}}}, {"quantity": "the energy of the whole removal from the bulk crystal, in eV", "methods_and_checks": ["A model of a step in thermal atomic layer etching. Materials and reagents are varied systematically, so this pair needn't be a known or workable etch. Each value is the energy of its equation's right side less the left, so a large positive one is a very unfavourable step. What isn't in square brackets is a gas. Each gas is the one written molecule, though some would condense or form dimers, as those of Al and Ga do strongly. Plane-wave PAW DFT, with no zero-point terms. Learned potentials proposed the structures, r²SCAN+rVV10 converged them, and any other method is a single point on those. RPBE has no dispersion term, so can put a state that dispersion binds, as it does a large adsorbed molecule, far too high. This sort missed our check against the temperatures at which chlorosilanes and TiCl₄ begin to etch fluoride powders, which tests only an order. Over 17 cases, the energy of an atom's whole removal from one flat face in r²SCAN+rVV10 put 28 of 38 like pairs (74%) in the measured order, where the mark was 75% and chance gives 50%. Those cases rest on seven slabs, and no other ligand or sort of surface was tested. With two or more ligands on the atom, one search alone can miss a far lower form. "], "members": [{"member": "Br", "note": "[La's share of the crystal] + HBr → LaF₂Br + HF.", "r²SCAN+rVV10": 4.48, "HSE06-D3(BJ)": 4.25, "rev-vdW-DF2": 3.94, "RPBE": 2.37, "ωB97M-V": 4.64}, {"member": "CF₃COO", "note": "[La's share of the crystal] + CF₃COOH → LaF₂(CF₃COO) + HF.", "r²SCAN+rVV10": 4.31, "HSE06-D3(BJ)": 4.11, "rev-vdW-DF2": 3.72, "RPBE": 2.27, "ωB97M-V": 4.42}, {"member": "CH₃", "note": "[La's share of the crystal] + CH₄ → LaF₂(CH₃) + HF.", "r²SCAN+rVV10": 7.44, "HSE06-D3(BJ)": 7.15, "rev-vdW-DF2": 6.75, "RPBE": 5.17, "ωB97M-V": 7.57}, {"member": "CH₃COO", "note": "[La's share of the crystal] + CH₃COOH → LaF₂(CH₃COO) + HF.", "r²SCAN+rVV10": 4.36, "HSE06-D3(BJ)": 4.16, "rev-vdW-DF2": 3.77, "RPBE": 2.33, "ωB97M-V": 4.47}, {"member": "Cl", "note": "[La's share of the crystal] + HCl → LaF₂Cl + HF.", "r²SCAN+rVV10": 4.57, "HSE06-D3(BJ)": 4.34, "rev-vdW-DF2": 4.0, "RPBE": 2.44, "ωB97M-V": 4.72}, {"member": "C₂H₅", "note": "[La's share of the crystal] + C₂H₆ → LaF₂(C₂H₅) + HF.", "r²SCAN+rVV10": 7.35, "HSE06-D3(BJ)": 7.09, "rev-vdW-DF2": 6.67, "RPBE": 5.17, "ωB97M-V": 7.52}, {"member": "H", "note": "[La's share of the crystal] + H₂ → LaHF₂ + HF.", "r²SCAN+rVV10": 7.08, "HSE06-D3(BJ)": 6.74, "rev-vdW-DF2": 6.42, "RPBE": 4.78, "ωB97M-V": 7.13}, {"member": "HCOO", "note": "[La's share of the crystal] + HCOOH → LaF₂(HCOO) + HF.", "r²SCAN+rVV10": 4.39, "HSE06-D3(BJ)": 4.19, "rev-vdW-DF2": 3.8, "RPBE": 2.35, "ωB97M-V": 4.5}, {"member": "I", "note": "[La's share of the crystal] + HI → LaF₂I + HF.", "r²SCAN+rVV10": 4.54, "HSE06-D3(BJ)": 4.29, "rev-vdW-DF2": 4.02, "RPBE": 2.44, "ωB97M-V": 4.7}, {"member": "Me₂amd", "note": "[La's share of the crystal] + H(Me₂amd) → LaF₂(Me₂amd) + HF.", "r²SCAN+rVV10": 4.97, "HSE06-D3(BJ)": 4.7, "rev-vdW-DF2": 4.34, "RPBE": 2.93, "ωB97M-V": 5.08}, {"member": "NH₂", "note": "[La's share of the crystal] + NH₃ → LaF₂(NH₂) + HF.", "r²SCAN+rVV10": 6.14, "HSE06-D3(BJ)": 5.89, "rev-vdW-DF2": 5.46, "RPBE": 3.92, "ωB97M-V": 6.26}, {"member": "NMe₂", "note": "[La's share of the crystal] + HNMe₂ → LaF₂(NMe₂) + HF.", "r²SCAN+rVV10": 6.07, "HSE06-D3(BJ)": 5.83, "rev-vdW-DF2": 5.38, "RPBE": 3.91, "ωB97M-V": 6.27}, {"member": "OCH₃", "note": "[La's share of the crystal] + CH₃OH → LaF₂(OCH₃) + HF.", "r²SCAN+rVV10": 5.21, "HSE06-D3(BJ)": 5.0, "rev-vdW-DF2": 4.53, "RPBE": 3.03, "ωB97M-V": 5.37}, {"member": "OH", "note": "[La's share of the crystal] + H₂O → LaF₂(OH) + HF.", "r²SCAN+rVV10": 5.28, "HSE06-D3(BJ)": 5.08, "rev-vdW-DF2": 4.61, "RPBE": 3.1, "ωB97M-V": 5.41}, {"member": "OiPr", "note": "[La's share of the crystal] + iPrOH → LaF₂(OiPr) + HF.", "r²SCAN+rVV10": 5.21, "HSE06-D3(BJ)": 4.99, "rev-vdW-DF2": 4.53, "RPBE": 3.05, "ωB97M-V": 5.36}, {"member": "SCH₃", "note": "[La's share of the crystal] + CH₃SH → LaF₂(SCH₃) + HF.", "r²SCAN+rVV10": 5.52, "HSE06-D3(BJ)": 5.28, "rev-vdW-DF2": 4.92, "RPBE": 3.4, "ωB97M-V": 5.71}, {"member": "acac", "note": "[La's share of the crystal] + Hacac → LaF₂(acac) + HF.", "r²SCAN+rVV10": 4.16, "HSE06-D3(BJ)": 3.92, "rev-vdW-DF2": 3.58, "RPBE": 2.15, "ωB97M-V": 4.19}, {"member": "acnac", "note": "[La's share of the crystal] + Hacnac → LaF₂(acnac) + HF.", "r²SCAN+rVV10": 4.58, "HSE06-D3(BJ)": 4.32, "rev-vdW-DF2": 3.99, "RPBE": 2.56, "ωB97M-V": 4.64}, {"member": "dmae", "note": "[La's share of the crystal] + Hdmae → LaF₂(dmae) + HF.", "r²SCAN+rVV10": 4.57, "HSE06-D3(BJ)": 4.43, "rev-vdW-DF2": 3.96, "RPBE": 2.75, "ωB97M-V": 4.74}, {"member": "hfac", "note": "[La's share of the crystal] + Hhfac → LaF₂(hfac) + HF.", "r²SCAN+rVV10": 4.06, "HSE06-D3(BJ)": 3.83, "rev-vdW-DF2": 3.49, "RPBE": 2.05, "ωB97M-V": 4.12}, {"member": "tfac", "note": "[La's share of the crystal] + Htfac → LaF₂(tfac) + HF.", "r²SCAN+rVV10": 4.15, "HSE06-D3(BJ)": 3.91, "rev-vdW-DF2": 3.58, "RPBE": 2.15, "ωB97M-V": 4.18}], "agreement": {"margin": 0.03, "all methods but RPBE": {"on_each_member's_sign": {"agree": 21, "disagree": 0}, "on_each_pair's_order": {"agree": 198, "disagree": 3, "too_close_to_tell": 9}}, "all methods": {"on_each_member's_sign": {"agree": 21, "disagree": 0}, "on_each_pair's_order": {"agree": 196, "disagree": 4, "too_close_to_tell": 10}}, "HSE06-D3(BJ) against r²SCAN+rVV10": {"on_each_member's_sign": {"agree": 21, "disagree": 0}, "on_each_pair's_order": {"agree": 201, "disagree": 0, "too_close_to_tell": 9}, "mean_difference": -0.235, "mean_absolute_difference_as_percent_of_the_mean_size": 4.6, "mean_absolute_difference_in_changes_between_members_as_percent_of_their_mean_size": 3.7}, "rev-vdW-DF2 against r²SCAN+rVV10": {"on_each_member's_sign": {"agree": 21, "disagree": 0}, "on_each_pair's_order": {"agree": 200, "disagree": 0, "too_close_to_tell": 10}, "mean_difference": -0.618, "mean_absolute_difference_as_percent_of_the_mean_size": 12.0, "mean_absolute_difference_in_changes_between_members_as_percent_of_their_mean_size": 5.3}, "ωB97M-V against r²SCAN+rVV10": {"on_each_member's_sign": {"agree": 21, "disagree": 0}, "on_each_pair's_order": {"agree": 199, "disagree": 1, "too_close_to_tell": 10}, "mean_difference": 0.122, "mean_absolute_difference_as_percent_of_the_mean_size": 2.4, "mean_absolute_difference_in_changes_between_members_as_percent_of_their_mean_size": 5.0}, "RPBE against r²SCAN+rVV10": {"on_each_member's_sign": {"agree": 21, "disagree": 0}, "on_each_pair's_order": {"agree": 199, "disagree": 0, "too_close_to_tell": 11}, "mean_difference": -2.1, "mean_absolute_difference_as_percent_of_the_mean_size": 40.7, "mean_absolute_difference_in_changes_between_members_as_percent_of_their_mean_size": 10.6}}}]}